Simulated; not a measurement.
{"formula": "Sc2ZrO", "space_group": "Cmmm", "property": "surface energy and work function", "of": {"face": "(1 0 0)", "termination": "Sc2ZrO, with Sc2ZrO at 2.42 Å beneath it as cut"}, "method": {"name": "r²SCAN on a slab", "program": "dft", "known_error": "In our r²SCAN tests, work functions were 0.2 eV too low on average and up to 0.7 (37 faces of 16 crystals), and five elements' mean surface energies within 21% of measurement; compounds' are untested."}, "notes": ["The surface stress is rough: in our test on one face of a metal, it went from 0.8 to 1.9 N/m with the mesh and the thickness.", "The cut breaks 27.5 Sc–Zr (3.25 Å), 6.9 Sc–Sc (2.92 Å) and 6.9 Zr–O (2.42 Å) bonds per nm², for the two new faces together.", "The slab is bare and stoichiometric. A learned potential (PET-OMat) chose its cut and starting positions, from which r²SCAN relaxed it. A reconstruction may have been missed, and no other thickness was tried."], "values": {"surface_energy_J_per_m2": 1.3, "work_function_eV": 3.53, "tensile_surface_stress_averaged_over_directions_N_per_m": 2.1, "outer_atoms_move_out_from_slab_middle_A": {"Sc": 0.0, "O": 0.13, "Zr": -0.14}}, "structure": {"cell": {"a": 4.842, "b": 9.11, "c": 3.195}, "sites": [["Sc", "4i", 0, 0.1606, 0], ["Zr", "2c", 0.5, 0, 0.5], ["O", "2d", 0, 0, 0.5]], "relaxed_in": "r²SCAN", "starting_structure": "a calculated one, made by putting other elements into a structure from the Materials Project or the Crystallography Open Database and relaxing it with the learned potential PET-OMat", "slab": {"atoms": 28, "thickness_A": 16.9, "surface_cell": {"a": 3.19, "b": 9.11, "gamma": 90.0}}}, "ground_state": {"method": "r²SCAN", "program": "dft", "energy_above_hull_meV_per_atom": 40, "magnetic_order": "none"}, "notes_on_the_results": {"notes": ["The remaining notes are on the crystal's structure and ground state.", "Another structure of this formula, one from Alexandria in space group P6_3/mmc, lies 6 meV per atom below the crystal."]}, "run_times": {"this_property": ["The learned potential PET-OMat, first guess at the structure, which DFT may not use (4 atoms): 9 s on 4 vCPUs (Intel Xeon).", "The learned potential PET-OMat, screening and relaxations of candidate slabs, 3 runs (at most 112 atoms): from 32 s (1 face) to 96 s (13 faces) on 16 vCPUs, summing to 2.7 min.", "r²SCAN relaxation in a fixed cell, 4 runs (cell with vacuum): from 11 s (12 atoms, 96 k-points, 5 steps) to 35 s (32 atoms, 48 k-points, 6 steps) on 16 vCPUs (AMD EPYC), summing to 94 s.", "r²SCAN single point, 6 runs: from 15 s (4 atoms, 2,992 k-points) to 1.9 min (28 atoms, 102 k-points, cell with vacuum) on 4 vCPUs, summing to 6.2 min.", "r²SCAN single point, 2 runs (cell with vacuum): 11 s (12 atoms, 204 k-points) and 63 s (16 atoms, 187 k-points) on 16 vCPUs.", "Together these used 1.9 vCPU-hours.", "These runs were for 4 cuts of its faces together."]}}